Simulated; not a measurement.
{"formula": "LaRuIn4", "space_group": "Cmcm", "property": "plasma frequency and Fermi velocity", "method": {"name": "r²SCAN", "program": "The DFT code and BoltzTraP2 26.3.1", "known_error": "In our tests on 28 metals, its plasma frequencies missed the measured ones by 13% in the median and were mostly too high, most of all in the magnets Fe and FeSn, at 1.7 and 2.6 times the measured."}, "notes": ["BoltzTraP2 interpolated the bands from 855 irreducible k-points. The sums over the Fermi surface are at 300 K, without spin–orbit coupling. The plasma frequency is Drude's, unscreened. All electrons are taken to have one mean free path λ, which isn't calculated. Correlations that make electrons heavier are left out."], "values": {"plasma_frequency_eV": 3.77, "rms_fermi_velocity_1e5_m_per_s": 5.38, "resistivity_times_mean_free_path_1e-16_ohm_m2": 19.9, "lowest_plasma_frequency_eV": 2.95, "highest_plasma_frequency_eV": 4.8, "resistivity_times_mean_free_path_along_best_axis_1e-16_ohm_m2": 11.9, "resistivity_times_mean_free_path_along_worst_axis_1e-16_ohm_m2": 32.3}, "structure": {"cell": {"a": 4.506, "b": 17.21, "c": 7.395}, "sites": [["La", "4c", 0, 0.3761, 0.25], ["Ru", "4c", 0, 0.7281, 0.25], ["In", "4a", 0, 0, 0], ["In", "4c", 0, 0.5734, 0.25], ["In", "8f", 0, 0.1863, 0.0514]], "relaxed_in": "r²SCAN", "starting_structure": "a calculated one from the Alexandria database"}, "ground_state": {"method": "r²SCAN", "program": "dft", "energy_above_hull_meV_per_atom": 35, "magnetic_order": "none"}, "notes_on_the_results": {"notes": ["The plasma frequency is 4.80 eV along a, 3.29 along c and 2.95 along b, with a root mean square of 3.77. On their own k-mesh, these sums have 0.45 states per eV and atom at the Fermi level.", "The resistivity times λ is 11.9 × 10⁻¹⁶ Ω m² along a, 28.2 along c and 32.3 along b, with a harmonic mean of 19.9."]}, "run_times": {"this_property": ["r²SCAN single point with band energies, 7 runs (12 atoms, 162 k-points): from 12 s (bands at 70 k-points) to 34 s (bands at 855 k-points) on 16 vCPUs (AMD EPYC), summing to 2.4 min.", "BoltzTraP2, band interpolation and Boltzmann transport, 4 runs (12 atoms, 8 bands): from 4 s (70 irreducible k-points) to 7 s (855 irreducible k-points) on 4 vCPUs (AMD EPYC), summing to 22 s.", "Together these used 39 vCPU-minutes."]}}